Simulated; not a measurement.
{"formula": "Ca2MgAsP", "space_group": "Cmc2_1", "property": "spin–orbit splittings at the band edges", "method": {"name": "r²SCAN with spin–orbit coupling", "program": "dft", "known_error": "In our tests on 11 semiconductors with no atom heavier than tellurium, r²SCAN's split-off energies were typically 5% under the measured ones (in Carrier and Wei, arXiv:cond-mat/0403409), while its gaps are usually too narrow, and its spin splittings have had only one test against measurement (Sakano et al., arXiv:1205.3005)."}, "notes": ["The bands, and so the gap, were made self-consistent with spin–orbit coupling, with no atom moved.", "Coordinates of k are in the reciprocal axes of the conventional cell.", "The remaining notes are on the crystal's structure and ground state.", "The gap in r²SCAN is typically 20 to 30% too narrow, by our tests."], "values": {"r²SCAN_gap_without_the_coupling_eV": 1.63, "r²SCAN_gap_with_the_coupling_eV": 1.6, "valence_top_at": "near k = (0.02, 0.02, 0)", "conduction_bottom_at": "zone-boundary point k = (0, 1, 0)", "valence_split_off_energy_eV": 0.14, "valence_spin_splitting_meV": 8, "valence_spin_splitting_coefficient_α_eV_Å": 0.23, "conduction_spin_splitting_meV": 0, "conduction_spin_splitting_coefficient_α_eV_Å": "under 0.05"}, "structure": {"cell": {"a": 4.247, "b": 16.158, "c": 7.083}, "sites": [["Ca", "4a", 0, 0.033, 0], ["Ca", "4a", 0, 0.1985, 0.3265], ["Mg", "4a", 0, 0.4036, 0.1537], ["As", "4a", 0, 0.1766, 0.7508], ["P", "4a", 0, 0.4411, 0.7929]], "relaxed_in": "r²SCAN", "starting_structure": "a calculated one from the Open Quantum Materials Database"}, "ground_state": {"method": "r²SCAN", "program": "dft", "energy_above_hull_meV_per_atom": 11, "magnetic_order": "none"}, "notes_on_the_results": {"notes": ["Without the coupling, the valence edge at Γ has three levels within 90 meV. With it, the second pair of levels there lies 43 meV lower than the first, and the third 177 meV lower. That fits one threefold level which the crystal field has split, with a split-off energy of 142 meV, though the levels' orbitals weren't examined.", "Without the coupling, the conduction edge isn't a threefold level that lies clear of the other bands, so it gets no split-off energy.", "Spins at the valence edge: the band's two branches lie 8.3 meV apart. The edge lies 0.032 Å⁻¹ from Γ, where time reversal makes them meet, and 2.8 meV higher than the band there. Near Γ they part by 2αk, with a linear coefficient α of 0.23 eV Å along [0 1 0], 0.13 along [1 0 0], and next to nothing at right angles to both. The edge's offset is partly in a direction with less splitting, and parts the levels only as 0.019 Å⁻¹ would at the largest α. The spins turn the opposite way to k as k goes round the point, in Dresselhaus's pattern. Their component along any one axis makes up at most 85% of their squared length, with each direction of k weighted by its splitting squared. But the spin–orbit field that splits the branches keeps less to one axis than the spins do, since they follow it more fully along some axes than along others. The field's share, which is the largest α² over the sum of α² along α's three principal axes, is 75%, and counts as the overall share. Rashba's pattern makes up 15% of the spins' squared length, with the same weights.", "Spins at the conduction edge: the band's two branches lie within 1 meV of each other. Near the zone-boundary point k = (0, 1, 0) they have no splitting that is linear in k, or one with a coefficient under 0.05 eV Å. The fit gives about 0.007, which is too small to be resolved here.", "The remaining notes are on the crystal's structure and ground state.", "The crystal lies 11 meV per atom above another structure of this formula, one from OQMD in space group Cmc2_1 too but with its atoms arranged differently."]}, "run_times": {"this_property": ["r²SCAN+SOC single point with band energies (10 atoms, 48 k-points, with a search for the band edges over many further k-points): 44 s on 16 vCPUs (AMD EPYC)."]}}